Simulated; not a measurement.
{"formula": "MgGe2VO6", "space_group": "P2_1/c", "property": "band gap", "method": {"name": "HSE06, without phonons or spin–orbit coupling", "program": "dft", "known_error": "In our tests on seven magnetic oxides of Ti or V, HSE06's gap was 0.9 to 2.2 eV wider than the measured one."}, "notes": ["HSE06 can hold up moments and open a false gap in a compound that is really a metal, as many with one d electron or a mixed valence are.", "The remaining notes are on the crystal's structure and ground state.", "r²SCAN+U can choose the wrong magnetic order, or give one to a crystal that really has none."], "structure": {"cell": {"a": 9.835, "b": 9.068, "c": 5.356, "beta": 104.25}, "sites": [["Mg", "4e", 0.2418, 0.0125, 0.4472], ["Ge", "4e", 0.059, 0.1602, 0.8342], ["Ge", "4e", 0.4567, 0.1558, 0.2561], ["V", "4e", 0.246, 0.6617, 0.4561], ["O", "4e", 0.1123, 0.1788, 0.1811], ["O", "4e", 0.1243, 0.6571, 0.7419], ["O", "4e", 0.1407, 0.0149, 0.729], ["O", "4e", 0.3611, 0.6548, 0.17], ["O", "4e", 0.3704, 0.5094, 0.6996], ["O", "4e", 0.3876, 0.2063, 0.5247]], "relaxed_in": "r²SCAN+U (U = 1 eV on V)", "starting_structure": "a calculated one from the Materials Project"}, "values": {"band_gap_eV": 1.37, "gap_type": "direct", "valence_top_at": "Γ", "conduction_bottom_at": "Γ", "least_direct_gap_eV": 1.37, "sizes_of_the_largest_moments_within_atomic_spheres_μB": {"V": 2.2}}, "ground_state": {"method": "r²SCAN+U", "program": "dft", "energy_above_hull_meV_per_atom": 53, "band_gap_eV": 0.51, "magnetic_order": "antiferromagnetic"}, "notes_on_the_results": {"notes": ["The remaining notes are on the crystal's structure and ground state.", "Another structure of this formula, one from the Materials Project in space group C2/c, lies 12 meV per atom below the crystal."]}, "run_times": {"this_property": ["HSE06 single point with band energies (40 atoms, 20 k-points, bands at 6 k-points, spin-polarised): 80 s on 32 vCPUs (AMD EPYC)."]}}